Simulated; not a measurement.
{"formula": "CrGeVO6", "space_group": "P4_2nm", "property": "Bader charges", "method": {"name": "r²SCAN+U (U = 1 eV on Cr and 1 eV on V), with Bader's analysis of the density", "program": "our DFT code", "known_error": "In our tests on over 100 crystals, our DFT code's and VASP's mean charges of an element differed by 0.01 e in the median, and by about 0.3 e at most, in perchlorates, where our DFT code's match a calculation with all the electrons."}, "notes": ["Sites are numbered by element in the order of the structure's list, and are given only where an element's atoms differ by 0.05 e or more.", "A Bader charge is not an oxidation state: in a salt it's usually smaller, and in an alloy it also counts how the atoms share the space.", "Our own script averages the atoms' charges, and gives any maximum of the density on a bond between two like atoms of a non-metal or metalloid to those atoms.", "The remaining notes are on the crystal's structure and ground state.", "In our tests on oxides, the gap in r²SCAN with a U missed measured ones by 0.5 eV on average, and was about as often too wide as too narrow.", "r²SCAN+U can choose the wrong magnetic order, or give one to a crystal that really has none."], "structure": {"cell": {"a": 4.488, "c": 8.626}, "sites": [["Cr", "2a", 0, 0, 0], ["Ge", "2a", 0, 0, 0.3323], ["V", "2a", 0, 0, 0.672], ["O", "4c", 0.1883, 0.1883, 0.4992], ["O", "4c", 0.1975, 0.1975, 0.1714], ["O", "4c", 0.1994, 0.1994, 0.8222]], "relaxed_in": "r²SCAN+U (U = 1 eV on Cr and 1 eV on V)", "starting_structure": "a calculated one from the Alexandria database"}, "values": {"mean_charges_e": {"Cr": 1.94, "Ge": 2.58, "V": 2.42, "O": -1.16}, "charges_of_unlike_sites_e": {"O1": -1.17, "O2": -1.17, "O3": -1.12}, "mean_basin_volumes_Å3": {"Cr": 7.5, "Ge": 6.0, "V": 6.2, "O": 11.2}}, "ground_state": {"method": "r²SCAN+U", "program": "our DFT code", "energy_above_hull_meV_per_atom": 58, "magnetic_order": "antiferromagnetic"}, "run_times": {"this_property": ["Our DFT code, r²SCAN+U single point with Bader charges (36 atoms, 147 k-points, spin-polarised): 46 s on 16 vCPUs (AMD EPYC)."]}}